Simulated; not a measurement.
{"formula": "Ho8CoIn3", "space_group": "P6_3mc", "property": "magnetic moments under pressure", "method": {"name": "r²SCAN, from cells of slightly less and more volume with the shape and atoms relaxed, at 0 K", "program": "our DFT code", "known_error": "In our tests of r²SCAN on three strongly magnetic metals, the net moment's fall with pressure was within 12% of the measured one in two of them, but three times too small in YFe₂, and in 29 crystals whose d ln m/d ln V was 1 or more, another meta-GGA found no magnetic order in half, and typically differed by a factor of two in the rest; none of those tests used our PAW files with 4f in the core."}, "notes": ["The remaining notes are on the crystal's structure and ground state.", "Ho is calculated as trivalent, with its 4f electrons held in the core, so their moment and levels are left out. Its PAW file is pslibrary's, regenerated with an added f projector that was set by agreement with VASP.", "r²SCAN can give a metal moments that are too large, or that the real one lacks, and can choose the wrong order."], "caution": "The crystal's structure or ground state is in some doubt; see the notes after the results.", "structure": {"cell": {"a": 10.256, "c": 6.963}, "sites": [["Ho", "2a", 0, 0, 0], ["Ho", "2b", "1/3", "2/3", 0.0992], ["Ho", "6c", 0.1778, 0.8222, 0.7802], ["Ho", "6c", 0.4648, 0.5352, 0.4898], ["Co", "2b", "1/3", "2/3", 0.7125], ["In", "6c", 0.1633, 0.8367, 0.2406]], "relaxed_in": "r²SCAN", "starting_structure": "a calculated one from the Materials Project"}, "values": {"log_moment_slope_with_log_volume": null, "hydrostatic_bulk_modulus_GPa": 56.4}, "ground_state": {"method": "r²SCAN", "program": "our DFT code", "energy_above_hull_meV_per_atom": 0, "magnetic_order_without_4f_moments": "antiferromagnetic", "kind_of_order_is_decided_in_this_method": false}, "notes_on_the_results": {"notes": ["With 2% less and more volume (steps of 0.02 in ln V), and the shape and atoms relaxed, in the same magnetic order, the pressure changes by +1.17 and −1.08 GPa, which is a bulk modulus of 56.4 GPa. Each 1% of volume changes a by 0.26% and c by 0.49%.", "The remaining notes are on the crystal's structure and ground state.", "The magnetic order is undecided, since the lowest states are too close to rank with confidence."]}, "run_times": {"this_property": ["Our DFT code, r²SCAN relaxation in a fixed cell, 5 runs (48 atoms, 100 k-points, spin-polarised): from 3.4 min (1 step) to 11 min (5 steps) on 16 vCPUs, summing to 37 min."]}}